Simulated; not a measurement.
{"formula": "Zr6ZnSn", "space_group": "Pm-3", "property": "plasma frequency and Fermi velocity", "method": {"name": "r²SCAN", "program": "The DFT code and BoltzTraP2 26.3.1", "known_error": "In our tests on 28 metals, its plasma frequencies missed the measured ones by 13% in the median and were mostly too high, most of all in the magnets Fe and FeSn, at 1.7 and 2.6 times the measured."}, "notes": ["BoltzTraP2 interpolated the bands from 195 irreducible k-points. The sums over the Fermi surface are at 300 K, without spin–orbit coupling. The plasma frequency is Drude's, unscreened. All electrons are taken to have one mean free path λ, which isn't calculated. Correlations that make electrons heavier are left out."], "values": {"plasma_frequency_eV": 3.37, "rms_fermi_velocity_1e5_m_per_s": 3.04, "resistivity_times_mean_free_path_1e-16_ohm_m2": 14.6}, "structure": {"cell": {"a": 5.569}, "sites": [["Zr", "6f", 0.2453, 0, 0.5], ["Zn", "1a", 0, 0, 0], ["Sn", "1b", 0.5, 0.5, 0.5]], "relaxed_in": "r²SCAN", "starting_structure": "a calculated one from the Alexandria database"}, "ground_state": {"method": "r²SCAN", "program": "dft", "energy_above_hull_meV_per_atom": 44, "magnetic_order": "none"}, "notes_on_the_results": {"notes": ["On their own k-mesh, these sums have 1.01 states per eV and atom at the Fermi level."]}, "run_times": {"this_property": ["r²SCAN single point with band energies, 2 runs (8 atoms, 250 k-points): 10 s (bands at 35 k-points) and 16 s (bands at 88 k-points) on 4 vCPUs (AMD EPYC).", "r²SCAN single point with band energies, 3 runs (8 atoms, 250 k-points): from 10 s (bands at 195 k-points) to 15 s (bands at 320 k-points) on 16 vCPUs (AMD EPYC), summing to 39 s.", "BoltzTraP2, band interpolation and Boltzmann transport, 3 runs (8 atoms): from 3 s (9 bands, 35 irreducible k-points) to 3 s (9 bands, 195 irreducible k-points) on 4 vCPUs (Intel Xeon), summing to 9 s.", "Together these used 13 vCPU-minutes."]}}